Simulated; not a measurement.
{"formula": "Gd2GeBr2", "space_group": "P-3m1", "property": "magnetic ordering temperature, exchange couplings and magnons", "method": {"name": "r²SCAN+rVV10 fit to collinear orders' energies, with a classical Monte Carlo", "program": "The DFT code and UppASD 6.0.2", "known_error": "Our tests had too few crystals with such spins to give its error."}, "notes": ["The couplings are from the energies of collinear orders, with the relaxed crystal held. 16 runs were made, in cells of up to 20 atoms. The k-meshes have 36 to 144 points.", "The Curie–Weiss temperature is much rougher than an ordering temperature, and can have the wrong sign where couplings compete.", "A coupling's neighbours are the number of such pairs that an atom of its first site has, on average.", "With the same couplings, quantum spins S would have mean-field and Curie–Weiss temperatures (S + 1)/S times as large as these classical ones.", "The model leaves out the spins' dipolar energy, which matters where they order at a few kelvin.", "The remaining notes are on the crystal's structure and ground state.", "r²SCAN+rVV10 can choose the wrong magnetic order, or give one to a crystal that really has none."], "caution": "Some of these results are doubtful; see the notes after them.", "values": {"neel_temperature_K": 16, "mean_field_temperature_K": 37, "curie_weiss_temperature_K": -73, "model_keeps_the_order": true, "magnon_bandwidth_meV": 3.8, "fastest_magnon_speed_km_per_s": 2.0, "mean_spins_with_what_they_induce_μB": {"Gd": 7.0}, "chief_couplings": [{"pair": "Gd–Gd", "distance_Å": 4.03, "neighbours": 3, "spins": "33% opposed", "J_meV": -1.41}, {"pair": "Gd–Gd", "distance_Å": 4.16, "neighbours": 6, "spins": "67% opposed", "J_meV": -0.91}, {"pair": "Gd–Gd", "distance_Å": 5.79, "neighbours": 3, "spins": "opposed", "J_meV": -3.09}]}, "structure": {"cell": {"a": 4.165, "c": 9.822}, "sites": [["Gd", "2d", "1/3", "2/3", 0.1644], ["Ge", "1a", 0, 0, 0], ["Br", "2d", "1/3", "2/3", 0.6574]], "relaxed_in": "r²SCAN+rVV10", "starting_structure": "a calculated one from the Materials Project"}, "ground_state": {"method": "r²SCAN+rVV10", "program": "dft", "energy_above_hull_meV_per_atom": 0, "magnetic_order": "antiferromagnetic"}, "notes_on_the_results": {"notes": ["They are fitted to E = −Σ J e·e over pairs of unit vectors, so a positive J favours parallel spins. There are 7 couplings, out to 8.2 Å, which take in those of longer bonds. Of the couplings, 4 are too small to tell from none, and taken as none. The fit misses the energies by 0.10 meV per spin, where those energies span 14 meV per spin.", "All of one atom's couplings add up to: Gd +9.67 meV. In such a sum each counts as positive where it favours this order. In the model, parallel spins lie 14 meV per spin above this order, with the structure held.", "In the model this order is stable against every small turn, so no spiral, canting or other order lies lower.", "In one direction its order has next to no stiffness, since its layers or chains are hardly coupled or since couplings cancel, and a lone layer or chain of such spins never quite orders. So the Monte Carlo's figure is only an estimate: the temperature at which the order spreads across the finite sample that was simulated, or across one of its layers. Whether and where the real crystal orders would depend on its anisotropy and on quantum fluctuations, which are left out. Couplings that oppose this order cancel 32% of those that favour it. The Monte Carlo's figure is sensitive to errors in that share.", "The magnons are from linear spin-wave theory without anisotropy. The long waves' speed in the slowest direction couldn't be settled.", "The remaining notes are on the crystal's structure and ground state.", "In r²SCAN+rVV10, a gap as narrow as this crystal's is often half the real one, or less."]}, "run_times": {"this_property": ["r²SCAN+rVV10 single point, 11 runs (spin-polarised): from 7 s (5 atoms, 144 k-points) to 19 s (10 atoms, 60 k-points) on 4 vCPUs (AMD EPYC), summing to 2.3 min.", "r²SCAN+rVV10 single point, 5 runs (20 atoms, 36 k-points, spin-polarised): 11 to 26 s each on 16 vCPUs (Intel Xeon), summing to 93 s.", "UppASD, classical Heisenberg Monte Carlo temperature scan with the model's ground state and spin waves (4 spins and 24 couplings per cell, supercells of some thousands of spins): 41 s on 16 vCPUs (AMD EPYC).", "Together these used 45 vCPU-minutes."]}}